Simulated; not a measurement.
{"formula": "Y4CoRu", "space_group": "C2/c", "property": "electric field gradients and quadrupole couplings", "method": {"name": "r²SCAN", "program": "dft", "known_error": "In our tests on 74 crystals, none a known magnet or with a U, 83 quadrupole couplings lay typically 10% from the measured ones, but small ones can be far off, and in four salts with nearly degenerate d orbitals Fe's Mössbauer splittings were mostly 1.6 to 3 times too large."}, "notes": ["The gradients are for atoms at rest. Vzz is the tensor's principal value of largest size. A coupling is the size of eQVzz/h, for the isotope's tabulated quadrupole moment Q (Stone, IAEA, INDC(NDS)-0833, 2021). A site's number counts its element's sites in the structure's order.", "The gradients are those of the magnetic state, whose order, uneven filling of the orbitals or slight distortion can give a site a gradient or an asymmetry that the structure's symmetry forbids. Where it makes a site's atoms differ, the largest is given. An NQR line leaves out the hyperfine field of that order, which would split it.", "The remaining notes are on the crystal's structure and ground state.", "r²SCAN puts the magnetic metals Cr, Fe and Co too low in energy beside many of their compounds, so one that has been made can seem unstable, most of all where that element is among its competing phases.", "r²SCAN can give a metal moments that are too large, or that the real one lacks, and can choose the wrong order."], "caution": "Some of these results are doubtful; see the notes after them.", "structure": {"cell": {"a": 8.916, "b": 12.958, "c": 6.284, "beta": 125.38}, "sites": [["Y", "8f", 0.1322, 0.1779, 0.0995], ["Y", "8f", 0.1983, 0.4389, 0.2639], ["Co", "4e", 0, 0.0013, 0.25], ["Ru", "4e", 0, 0.6353, 0.25]], "relaxed_in": "r²SCAN", "starting_structure": "a calculated one from the Alexandria database"}, "values": {"sites": {"Y1": {"Vzz_1e21_V_per_m2": 3.57, "asymmetry": 0.94}, "Y2": {"Vzz_1e21_V_per_m2": 5.56, "asymmetry": 0.64}, "Co": {"Vzz_1e21_V_per_m2": 2.19, "asymmetry": 0.69, "Vzz_axis": "at 22° to its shortest bond (to Y)", "isotope": "59Co", "quadrupole_coupling_size_MHz": 22.2, "highest_NQR_line_MHz": 4.52}, "Ru": {"Vzz_1e21_V_per_m2": 4.9, "asymmetry": 0.08, "isotope": "101Ru", "quadrupole_coupling_size_MHz": 54.5, "highest_NQR_line_MHz": 16.3}}}, "ground_state": {"method": "r²SCAN", "program": "dft", "energy_above_hull_meV_per_atom": 72, "magnetic_order": "ferrimagnetic", "kind_of_order_is_decided_in_this_method": false}, "notes_on_the_results": {"notes": ["By Löwdin's projections, Co's d orbitals hold 7.94 electrons, and dxy + dx²−y² − (dxz + dyz)/2 − dz² is −0.06, with z along the axis of Vzz. These counts move charge from anions to cations, so they compare only between sites with like neighbours, and to about 0.03 electron. A positive imbalance makes Vzz more positive, but uneven p orbitals, which aren't counted, often outweigh it.", "At Y1, Y2 and Ru, a coarser mesh of k-points may change the gradient by up to a quarter, or by 0.04 × 10²¹ V/m² where it is small.", "Where the asymmetry is near 1, Vzz's sign and axis say little.", "The remaining notes are on the crystal's structure and ground state.", "The magnetic order is undecided, since the lowest states are too close to rank with confidence."]}, "run_times": {"this_property": ["r²SCAN single point with electric field gradients, 2 runs (12 atoms, spin-polarised): 89 s (320 k-points) and 3.3 min (640 k-points) on 16 vCPUs (AMD EPYC).", "r²SCAN single point (12 atoms, 336 k-points, spin-polarised): 73 s on 16 vCPUs (AMD EPYC).", "Together these used 96 vCPU-minutes."]}}